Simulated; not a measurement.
{"formula": "TlCoScF6", "space_group": "C2/m", "property": "band gap", "method": {"name": "HSE06, without phonons or spin–orbit coupling, but for the values that name the coupling", "program": "dft", "known_error": "In our tests on 44 magnetic insulators of 3d metals, HSE06 missed the measured gap, mostly an edge of absorption, by 0.7 eV on average, and was usually too wide."}, "notes": ["Excitations within a partly filled d shell can absorb light far below this gap.", "That is with the moments along c, and is only an estimate, since a magnet's band edges may be other states in the two methods.", "Coordinates of k are in the reciprocal axes of the conventional cell.", "The remaining notes are on the crystal's structure and ground state.", "r²SCAN+U can choose the wrong magnetic order, or give one to a crystal that really has none.", "With a U, an order of the d orbitals can distort a crystal far more than it really does."], "structure": {"cell": {"a": 13.239, "b": 7.371, "c": 7.633, "beta": 125.2}, "sites": [["Tl", "4i", 0.4502, 0, 0.7035], ["Co", "4e", 0.25, 0.25, 0], ["Sc", "2a", 0, 0, 0], ["Sc", "2c", 0, 0, 0.5], ["F", "4i", 0.0658, 0, 0.3159], ["F", "4i", 0.3176, 0, 0.0612], ["F", "8j", 0.1173, 0.1998, 0.0537], ["F", "8j", 0.1171, 0.1999, 0.682]], "relaxed_in": "r²SCAN+U (U = 2.3 eV on Co)", "starting_structure": "a calculated one from the Alexandria database"}, "values": {"band_gap_eV": 3.84, "gap_type": "indirect, but nearly direct", "valence_top_at": "zone-boundary point k = (0, 0, 0.5)", "conduction_bottom_at": "zone-boundary point k = (1, 0, 0)", "least_direct_gap_eV": 3.86, "least_direct_gap_at": "zone-boundary point k = (1, 0, 0)", "band_gap_with_spin_orbit_eV": 3.56, "sizes_of_the_largest_moments_within_atomic_spheres_μB": {"Co": 2.63}}, "ground_state": {"method": "r²SCAN+U", "program": "dft", "energy_above_hull_meV_per_atom": 31, "band_gap_eV": 3.1, "band_gap_with_spin_orbit_eV": 2.82, "magnetic_order": "antiferromagnetic"}, "notes_on_the_results": {"notes": ["The gap with spin–orbit coupling is HSE06's, less the 0.28 eV that the coupling takes from the gap in r²SCAN+U on this structure.", "The remaining notes are on the crystal's structure and ground state.", "The crystal's relaxation began in space group Imma with 18 atoms in the primitive cell, and didn't keep that symmetry."]}, "run_times": {"this_property": ["HSE06 single point with band energies (18 atoms, 16 k-points, bands at 3 k-points, spin-polarised): 1.7 min on 16 vCPUs (Intel Xeon)."]}}